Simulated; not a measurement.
{"formula": "TbMnO3", "space_group": "Pnma", "property": "relaxed structure and ground state", "method": {"name": "r²SCAN0", "program": "our DFT code", "in_general": "The crystal is relaxed with density functional theory in our DFT code, a plane-wave PAW code, using r²SCAN0, a hybrid of r²SCAN with a quarter of exact exchange, with spin. DFT starts from a learned potential's guess (PET-MAD or PET-OMat) where that lies near the starting structure, and from the starting structure too where the guess goes far. A few collinear magnetic orders are tried wherever a moment survives, and the relaxation keeps the starting symmetry unless such an order lowers it. All this is at 0 K, for perfectly ordered crystals, without zero-point energy, spin–orbit coupling, a Hubbard U or long-range dispersion forces. Here r²SCAN relaxes each crystal first and searches its magnetic orders. r²SCAN0 then relaxes it again on a coarser k-mesh, and its energy is corrected to the usual mesh by the change that r²SCAN shows between the two. In HSE06, where we tested it, that leaves an error of about 2 meV per atom in an insulator, and up to 20 in a metal. Where both functionals give a crystal no moments and a gap of over 0.15 eV, and r²SCAN shows that the coarser mesh displaces its structure, that is corrected in the same way.", "caveats": ["Holding 4f in the core can leave false steps in formation energy against La and Lu, which keep it in the valence. We haven't measured them in r²SCAN0. A frozen 4f shell overstates the lanthanides' contraction. In our r²SCAN tests against measured cells, insulators' volumes were typically 2% too large with Pr or Nd and 1 to 2% too small with Dy to Tm, against 0.5% too large with Y, La or Lu.", "Tb's filled 4f level can really lie above the anions' bands, and narrow the gap greatly. Tb₂O₃'s measured optical gap is 3.8 eV (quoted by Gillen et al., arXiv:1208.0503), while in our test HSE06 gave 5.1 with that shell frozen.", "Our PAW files hold the 4f electrons of Tb in the core, as those of a trivalent ion, so its 4f moments and levels are left out unless a method treats that shell by name."]}, "notes": ["Tb is calculated as trivalent, with its 4f electrons held in the core, so their moment and levels are left out. Its PAW file is pslibrary's, regenerated by Quantum ESPRESSO 7.5's atomic code with an added f projector that was set by agreement with VASP."], "structure": {"cell": {"a": 5.829, "b": 7.334, "c": 5.259}, "sites": [["Tb", "4c", 0.0838, 0.25, 0.4826], ["Mn", "4a", 0, 0, 0], ["O", "4c", 0.4656, 0.25, 0.6087], ["O", "8d", 0.1719, 0.5525, 0.7045]], "relaxed_in": "r²SCAN0", "starting_structure": "a measured one from the Crystallography Open Database", "before_relaxation": {"space_group": "Pnma", "cell": {"a": 5.856, "b": 7.401, "c": 5.302}, "sites": [["Tb", "4c", 0.081, 0.25, 0.4836], ["Mn", "4a", 0, 0, 0], ["O", "4c", 0.4694, 0.25, 0.6083], ["O", "8d", 0.1733, 0.5523, 0.7085]]}}, "values": {"volume_Å3_per_atom": 11.24, "density_g_per_cm3": 7.74, "formation_energy_eV_per_atom": -3.057, "band_gap_eV": 4.01, "least_direct_gap_eV": 4.2, "magnetic_order_without_4f_moments": "antiferromagnetic", "net_spin_moment_without_4f_moments_μB_per_formula_unit": 0.0, "largest_atomic_spin_moment_without_4f_moments_μB": 3.32}, "measured": ["Measured at an unlisted temperature: a = 5.856 Å, b = 7.401 Å and c = 5.302 Å (Blasco et al., Physical Review B 62, 5609, 2000; COD 1525688). The relaxed volume is 2.2% smaller. In the measured cell, the relaxed fractional coordinates put every atom within 0.03 Å of its measured place."], "notes_on_the_results": {"notes": ["Relaxed TbMnO₃: space group Pnma, 20 atoms in the primitive cell, 11.24 Å³ per atom, 7.74 g/cm³", "Neighbours: Tb has 8 O at 2.26 to 2.56 Å [1 more O at 3.19 Å]. Mn has 6 O (2 at 1.89, 2 at 1.93 and 2 at 2.23 Å) [MnO₆ octahedron, uneven bonds, angles 86 to 94°]. O1 has 2 Mn at 1.93 Å (143° apart) and 2 Tb at 2.26 and 2.32 Å. O2 has 2 Mn at 1.89 and 2.23 Å and 3 Tb (1 at 2.30, 1 at 2.50 and 1 at 2.56 Å). The shortest Tb–Mn distance is 3.04 Å, Mn–Mn 3.67 Å and Tb–Tb 3.80 Å.", "Formation energy: −3.057 eV per atom, from hcp Tb (space group P6_3/mmc, with weak ferromagnetic 5d moments in r²SCAN0), antiferromagnetic δ-Mn (space group Im-3m, not its usual form) and O₂ molecules.", "Holding 4f in the core can leave false steps in formation energy against La and Lu, which keep it in the valence. We haven't measured them in r²SCAN0. A frozen 4f shell overstates the lanthanides' contraction. In our r²SCAN tests against measured cells, insulators' volumes were typically 2% too large with Pr or Nd and 1 to 2% too small with Dy to Tm, against 0.5% too large with Y, La or Lu. Tb's filled 4f level can really lie above the anions' bands, and narrow the gap greatly. Tb₂O₃'s measured optical gap is 3.8 eV (quoted by Gillen et al., arXiv:1208.0503), while in our test HSE06 gave 5.1 with that shell frozen.", "Magnetism: antiferromagnetic, with no net moment. Spins are opposed in all of the Mn–Mn pairs at 3.67 Å and in none at 3.93 Å. The spins form alternating (010) layers, 3.7 Å apart. The pairs that O bridges at over 140° are Mn–O–Mn at 3.67 Å (143°), all opposed; and Mn–O–Mn at 3.93 Å (145°), all parallel. The moments within atomic spheres, whose radii are about 0.4 of each atom's shortest bond and so grow with it, are Mn ±3.32, O2 ±0.06 μB. Tb's 4f moment is left out, since its 4f electrons are held in the core. r²SCAN searched the magnetic orders from 17 collinear starts, and its best with opposed spins was then relaxed in r²SCAN0, as were parallel spins. In r²SCAN0 it lies 2.5 meV per Mn below them. In r²SCAN itself, the best order with opposed spins lies 6.3 meV per Mn below parallel spins.", "r²SCAN had relaxed the crystal to 11.34 Å³ per atom.", "Band gap (r²SCAN0): 4.01 eV, indirect, from a point near k = (0, 0.5, 0.28) to Γ. The least direct gap is 4.20 eV, at Γ. On this structure r²SCAN's gap is 1.04 eV, and its least direct gap is 1.27 eV. Here k is in the reciprocal axes of the conventional cell."]}, "run_times": {"this_calculation": ["Our DFT code, r²SCAN single point, 6 runs (20 atoms, spin-polarised): from 18 s (32 k-points) to 64 s (64 k-points, light settings) on 4 vCPUs, summing to 4.1 min.", "Our DFT code, r²SCAN single point, 23 runs (spin-polarised): from 6 s (20 atoms, 72 k-points, light settings) to 72 s (40 atoms, 96 k-points) on 16 vCPUs, summing to 7.7 min.", "Our DFT code, r²SCAN relaxation, 4 runs (spin-polarised): from 61 s (20 atoms, 90 k-points, 7 steps) to 3.7 min (40 atoms, 48 k-points, 11 steps) on 16 vCPUs (AMD EPYC), summing to 8.8 min.", "Our DFT code, r²SCAN0 single point, 4 runs (20 atoms, 32 k-points, spin-polarised): 1.8 to 3.1 min each on 16 vCPUs, summing to 10 min.", "Our DFT code, PBEsol+U single point, 4 runs (20 atoms, 18 k-points, spin-polarised): 12 to 19 s each on 4 vCPUs, summing to 58 s.", "Our DFT code, PBEsol+U search for the lowest filling of the orbitals, 2 runs (20 atoms, 18 k-points, spin-polarised, light settings): 9 to 24 s each on 4 vCPUs.", "Our DFT code, r²SCAN0 relaxation, 2 runs (20 atoms, 32 k-points, spin-polarised, 6 steps): 9.5 to 13 min each on 16 vCPUs.", "Our DFT code, r²SCAN single point with band energies, 2 runs (20 atoms, 180 k-points, spin-polarised): 34 s (bands at 23 k-points) and 44 s (bands at 97 k-points) on 16 vCPUs (Intel Xeon).", "Our DFT code, r²SCAN0 single point with band energies (20 atoms, 36 k-points, bands at 2 k-points, spin-polarised): 4.3 min on 16 vCPUs (Intel Xeon).", "Together these used 15 vCPU-hours."]}}